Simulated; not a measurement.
{"formula": "Nb2CS2", "space_group": "R-3m", "property": "plasma frequency and Fermi velocity", "method": {"name": "r²SCAN+rVV10", "program": "The DFT code and BoltzTraP2 26.3.1", "known_error": "In our tests on 28 metals, its plasma frequencies missed the measured ones by 13% in the median and were mostly too high, most of all in the magnets Fe and FeSn, at 1.7 and 2.6 times the measured."}, "notes": ["BoltzTraP2 interpolated the bands from 1835 irreducible k-points. The sums over the Fermi surface are at 300 K, without spin–orbit coupling. The plasma frequency is Drude's, unscreened. All electrons are taken to have one mean free path λ, which isn't calculated. Correlations that make electrons heavier are left out."], "caution": "The crystal's structure or ground state is in some doubt; see the notes after the results.", "values": {"plasma_frequency_eV": 3.95, "rms_fermi_velocity_1e5_m_per_s": 5.58, "resistivity_times_mean_free_path_1e-16_ohm_m2": 19.0, "lowest_plasma_frequency_eV": 1.78, "highest_plasma_frequency_eV": 4.68, "resistivity_times_mean_free_path_along_best_axis_1e-16_ohm_m2": 13.7, "resistivity_times_mean_free_path_along_worst_axis_1e-16_ohm_m2": 84.2}, "structure": {"cell": {"a": 3.282, "c": 25.773}, "sites": [["Nb", "6c", 0, 0, 0.3795], ["C", "3a", 0, 0, 0], ["S", "6c", 0, 0, 0.2244]], "relaxed_in": "r²SCAN+rVV10", "starting_structure": "a calculated one from the Alexandria database"}, "ground_state": {"method": "r²SCAN+rVV10", "program": "dft", "energy_above_hull_meV_per_atom": 37, "magnetic_order": "none"}, "notes_on_the_results": {"notes": ["The plasma frequency is 4.68 eV in the ab plane and 1.78 along c, with a root mean square of 3.95. On their own k-mesh, these sums have 0.31 states per eV and atom at the Fermi level.", "The resistivity times λ is 13.7 × 10⁻¹⁶ Ω m² in the ab plane and 84.2 along c, with a harmonic mean of 19.0.", "The remaining notes are on the crystal's structure and ground state.", "The crystal's relaxation moved far from the starting structure.", "The crystal's relaxation began in space group C2/m with 5 atoms in the primitive cell, and ended within 0.03 Å of the higher symmetry of space group R-3m."]}, "run_times": {"this_property": ["r²SCAN+rVV10 single point with band energies, 5 runs (5 atoms, 576 k-points): from 5 s (bands at 741 k-points) to 16 s (bands at 1,835 k-points) on 16 vCPUs, summing to 47 s.", "BoltzTraP2, band interpolation and Boltzmann transport, 3 runs (5 atoms, 3 bands): from 5 s (257 irreducible k-points) to 16 s (1,835 irreducible k-points) on 4 vCPUs (AMD EPYC), summing to 26 s.", "Together these used 14 vCPU-minutes."]}}